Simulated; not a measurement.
{"material": "amorphous SiO₂/largely crystalline HfO₂ with an oxide layer of 75% Ge and 25% Pm", "family": "dipole layers between amorphous silica and largely crystalline hafnia", "design": {"dopant": "Ge", "codopant": "Pm", "share": 25}, "added_cations_1e14_per_cm2": {"Ge": 5.44, "Pm": 1.81}, "method": "Learned potentials made this structure. NEP89 quenched the two films, and PET-MAD relaxed them, and then, with every mass set to 25 u, melted the middle of the stack at 5000 K, held it at 3200 K for 4.5 ps, cooled it to 1400 K in 9 ps and then to 100 K, and relaxed it. r²SCAN in our DFT code at 500 eV (PAW, Γ point, dipole correction) then relaxed it for up to 12 steps, towards 0.12 eV/Å. Atoms tagged 0 stayed where the potentials put them, and those tagged 2 moved as one body. The undoped stacks' and crystalline oxides' values were calculated beforehand in our DFT code, with the same PAW files. A threshold shift is the vacuum step of a blank, which is the same stack with a layer of HfO₂, less this stack's. The learned potential is poor for open 4f shells, so it melted La in place of Pm, and only the DFT relaxation tells the two apart. There Pm is trivalent, with its 4f electrons held in the core, so their levels are left out of the gap.", "check_against_measurements": "This method missed its check: for six elements, differences between mean shifts were 0.32 V off, where 0.25 was allowed and predicting no change gives 0.44. That supports a large change's direction, and not its size. The other quantities are unchecked. No measured shift was compared for Ge. No measured shift was compared for Pm.", "limits": "There is no silicon channel, gate metal or fixed charge, and the layer was put at the interface by hand. The potentials have no explicit long-range electrostatics. PET-MAD's energies favour large dipoles more than r²SCAN's do, so it probably exaggerates differences between layers. The slab's free faces can set its gap. The melt's height is fixed by an assumed volume for each oxide, which the added thickness mostly repeats.", "note": "This is one small glass. Its step scatters from glass to glass by 0.6 to 1.2 V, depending on the layer, so only the mean of many is a prediction. A state's shares are as our DFT code divides it among the atoms, and another division would give other shares.", "caution": "Some of these results are doubtful; see the notes after them.", "zero_of_the_shifts": "The blank only adds HfO₂ to HfO₂, which should shift nothing, yet its vacuum step lies 0.26 ± 0.05 V from that of the stack with no layer, for an unknown cause. So the zero of these shifts is unsure by about that much, and those from the blank were mostly more negative than the measured ones. This layer's mean shift is negative from the blank and positive from the stack with no layer, so the calculation doesn't show which way it moves a threshold.", "threshold_shift_of_all_cells_V": {"mean": -0.128, "standard_error": 0.075, "cells": 126, "mean_from_the_stack_with_no_layer": 0.147}, "r2SCAN": {"vacuum_step_hafnia_less_silica_eV": -1.294, "slab_gap_eV": 4.153, "highest_filled_state_shares": {"Si": 0.01, "O": 0.95, "Hf": 0.03, "Ge": 0.01, "Pm": 0.01}, "lowest_empty_state_shares": {"Si": 0.06, "O": 0.63, "Hf": 0.04, "Ge": 0.22, "Pm": 0.06}, "threshold_shift_V": -0.728, "largest_force_left_eV_per_angstrom": 0.186, "dopants": {"Ge": {"effective_coordination_number": 3.96, "oxygen_bond_angstrom": 1.753, "share_of_its_oxygens_on_Si": 0.53, "share_of_its_oxygens_on_Hf": 0.11}, "Pm": {"effective_coordination_number": 4.37, "oxygen_bond_angstrom": 2.284, "share_of_its_oxygens_on_Si": 0.43, "share_of_its_oxygens_on_Hf": 0.29}}, "Si_O_Si_bridges": 40, "oxygens_on_one_Si": 16, "O_O_bonds": 0}, "structure_from_the_learned_potentials": {"cell_angstrom": [10.5, 10.5, 29.0], "elements": "Si O Si O Si O Si Si O O O Si O Si O O O Si O O O O Si O Si O O O O Si O O O O O O Si Si Si Si Si O O O O O Si O O O O O O O O O Si O O O Si Si O O O Si O Si O O Si Si O O Hf Hf O O Hf O Hf O O O O Hf Hf O Hf O Hf O O Hf O O O O O Hf O Hf O O O O Hf O O O O Hf O O Hf O O Hf Hf O O Hf O Hf Hf O Hf O O O Hf O O O Hf O O O O O O Hf Hf O O O O O Ge O O O O O Pm O Ge Ge O Ge O O Ge O O Pm Ge", "tags": "01010000111111011111110110011001001011101000011110000010000101001101001012122112212112211222111221112121111122121111221112221212122122122212122211111111111111111111111", "positions_angstrom": [[3.743, 9.258, 7.209], [5.22, 3.05, 10.949], [0.996, 9.025, 6.368], [3.761, 0.798, 10.207], [5.669, 6.847, 7.376], [3.729, 0.395, 7.423], [1.188, 6.043, 6.049], [9.689, 3.949, 5.817], [7.926, 6.771, 11.112], [1.51, 4.434, 17.21], [0.625, 3.409, 12.074], [8.709, 1.127, 9.311], [1.868, 7.07, 10.046], [3.089, 6.459, 10.989], [6.398, 7.084, 8.801], [9.204, 10.084, 18.012], [1.584, 1.126, 11.801], [4.737, 8.934, 12.211], [0.052, 4.51, 9.88], [8.39, 10.346, 10.334], [4.12, 7.661, 11.445], [3.193, 2.713, 13.038], [3.985, 4.706, 6.17], [6.1, 9.59, 11.592], [2.048, 2.67, 11.892], [5.349, 4.508, 5.244], [6.988, 3.467, 7.078], [9.214, 2.276, 10.338], [0.152, 9.631, 14.012], [10.188, 5.199, 8.483], [9.614, 4.097, 7.444], [9.55, 3.402, 18.165], [8.946, 6.193, 8.767], [3.477, 3.138, 6.408], [2.428, 5.716, 12.304], [4.702, 2.614, 8.49], [5.452, 4.672, 10.899], [8.127, 10.497, 16.796], [4.11, 2.379, 9.991], [4.295, 1.884, 7.106], [9.872, 3.579, 11.032], [2.595, 9.152, 6.06], [4.532, 5.652, 7.42], [8.241, 4.316, 5.112], [0.747, 9.041, 7.979], [4.089, 5.398, 10.28], [1.65, 3.544, 15.887], [8.708, 4.248, 11.92], [3.233, 3.228, 15.636], [8.18, 1.117, 6.074], [0.695, 7.567, 5.701], [9.844, 1.242, 8.083], [0.072, 10.287, 5.88], [0.232, 5.026, 5.231], [1.608, 9.601, 10.378], [2.716, 5.594, 5.645], [6.854, 4.629, 5.926], [5.634, 1.477, 6.293], [7.288, 1.22, 8.484], [5.673, 5.307, 12.342], [9.772, 1.103, 6.432], [7.702, 9.924, 11.762], [5.046, 8.304, 6.873], [3.22, 8.6, 8.602], [6.728, 4.837, 9.882], [7.535, 6.226, 9.623], [6.85, 6.189, 6.436], [1.748, 8.5, 9.217], [0.929, 5.877, 7.66], [10.278, 2.436, 5.633], [2.607, 0.098, 11.136], [7.044, 1.832, 6.988], [6.801, 1.41, 20.049], [3.023, 3.216, 21.875], [5.421, 1.513, 18.618], [1.774, 6.707, 23.462], [5.877, 4.962, 23.886], [1.86, 7.173, 14.479], [2.793, 10.177, 19.72], [0.628, 4.958, 23.888], [1.775, 3.21, 23.462], [4.026, 1.478, 20.237], [8.272, 3.209, 21.876], [6.013, 4.987, 16.392], [6.847, 8.639, 19.817], [9.686, 8.458, 22.358], [7.024, 3.21, 23.462], [4.153, 8.477, 20.131], [2.929, 3.34, 19.803], [0.63, 8.458, 23.882], [4.437, 8.462, 22.357], [5.551, 10.211, 22.072], [4.218, 5.03, 20.218], [5.528, 5.021, 18.34], [1.245, 10.299, 18.374], [0.629, 1.46, 23.885], [8.271, 6.713, 21.875], [9.393, 1.431, 20.035], [9.403, 6.698, 18.324], [5.345, 8.378, 18.346], [3.07, 4.963, 23.834], [7.991, 6.762, 19.727], [0.3, 6.706, 22.072], [4.171, 6.668, 18.232], [1.665, 4.949, 19.991], [9.395, 8.55, 20.189], [8.045, 10.246, 19.813], [4.309, 3.22, 18.321], [0.302, 3.21, 22.072], [3.021, 10.209, 21.874], [8.083, 9.527, 15.496], [9.687, 4.958, 22.359], [8.346, 8.659, 12.654], [5.113, 8.571, 16.331], [0.244, 8.446, 18.506], [7.733, 5.728, 14.099], [8.321, 1.463, 23.833], [1.773, 10.208, 23.459], [0.228, 5.133, 18.582], [0.214, 8.448, 16.488], [2.596, 9.654, 15.368], [9.687, 1.46, 22.358], [5.879, 1.46, 23.887], [7.023, 6.711, 23.461], [8.153, 3.21, 19.686], [3.071, 8.46, 23.832], [2.82, 6.729, 19.757], [3.071, 1.462, 23.827], [4.254, 10.301, 18.316], [8.318, 4.961, 23.83], [4.437, 4.961, 22.359], [9.414, 4.931, 20.254], [8.322, 8.461, 23.834], [8.271, 10.212, 21.876], [0.087, 1.514, 17.951], [5.55, 3.21, 22.073], [3.022, 6.71, 21.875], [5.88, 8.463, 23.885], [6.949, 4.916, 19.808], [0.298, 10.209, 22.072], [1.041, 4.419, 14.601], [4.439, 1.46, 22.356], [7.025, 10.21, 23.463], [5.55, 6.712, 22.071], [4.741, 0.769, 14.979], [1.416, 6.814, 18.299], [4.974, 8.554, 13.79], [5.744, 3.209, 14.396], [1.176, 8.675, 15.112], [0.84, 2.167, 16.217], [6.828, 3.007, 18.029], [1.674, 8.495, 20.054], [10.186, 6.412, 12.876], [1.504, 2.162, 19.188], [7.613, 3.508, 15.703], [2.687, 3.071, 10.441], [4.223, 2.402, 14.446], [4.318, 9.564, 15.168], [6.662, 6.817, 18.198], [8.52, 5.891, 12.544], [8.13, 0.527, 12.968], [6.784, 10.473, 17.75], [8.921, 9.733, 13.952], [3.502, 9.968, 12.326], [8.661, 1.451, 16.413], [5.43, 6.006, 14.408], [1.173, 5.835, 13.557]]}, "structure_after_r2SCAN": {"cell_angstrom": [10.5, 10.5, 29.0], "elements": "Si O Si O Si O Si Si O O O Si O Si O O O Si O O O O Si O Si O O O O Si O O O O O O Si Si Si Si Si O O O O O Si O O O O O O O O O Si O O O Si Si O O O Si O Si O O Si Si O O Hf Hf O O Hf O Hf O O O O Hf Hf O Hf O Hf O O Hf O O O O O Hf O Hf O O O O Hf O O O O Hf O O Hf O O Hf Hf O O Hf O Hf Hf O Hf O O O Hf O O O Hf O O O O O O Hf Hf O O O O O Ge O O O O O Pm O Ge Ge O Ge O O Ge O O Pm Ge", "tags": "01010000111111011111110110011001001011101000011110000010000101001101001012122112212112211222111221112121111122121111221112221212122122122212122211111111111111111111111", "positions_angstrom": [[3.743, 9.258, 7.209], [5.177, 3.148, 10.942], [0.996, 9.025, 6.368], [3.703, 0.916, 10.152], [5.669, 6.847, 7.376], [3.729, 0.395, 7.423], [1.188, 6.043, 6.049], [9.689, 3.949, 5.817], [7.948, 6.931, 11.044], [1.816, 4.748, 17.414], [0.58, 3.521, 12.105], [8.72, 1.178, 9.297], [1.869, 7.16, 10.081], [3.154, 6.576, 10.946], [6.398, 7.084, 8.801], [9.23, 10.93, 17.706], [1.615, 1.281, 11.814], [4.756, 9.108, 12.031], [0.075, 4.535, 9.877], [8.479, 10.35, 10.244], [4.21, 7.777, 11.325], [3.145, 3.082, 12.981], [3.985, 4.706, 6.17], [6.087, 9.737, 11.35], [2.021, 2.844, 11.86], [5.349, 4.508, 5.244], [6.988, 3.467, 7.078], [9.174, 2.358, 10.327], [0.094, 10.131, 13.677], [10.188, 5.199, 8.483], [9.614, 4.097, 7.444], [9.6, 4.149, 17.895], [8.946, 6.193, 8.767], [3.477, 3.138, 6.408], [2.559, 5.93, 12.336], [4.702, 2.614, 8.49], [5.466, 4.759, 10.859], [8.09, 11.223, 16.5], [4.068, 2.488, 9.973], [4.295, 1.884, 7.106], [9.846, 3.656, 11.038], [2.595, 9.152, 6.06], [4.532, 5.652, 7.42], [8.241, 4.316, 5.112], [0.747, 9.041, 7.979], [4.101, 5.48, 10.225], [1.807, 4.021, 15.929], [8.713, 4.421, 11.891], [3.303, 3.485, 15.606], [8.18, 1.117, 6.074], [0.695, 7.567, 5.701], [9.844, 1.242, 8.083], [0.072, 10.287, 5.88], [0.232, 5.026, 5.231], [1.566, 9.728, 10.319], [2.716, 5.594, 5.645], [6.854, 4.629, 5.926], [5.634, 1.477, 6.293], [7.288, 1.22, 8.484], [5.723, 5.486, 12.235], [9.772, 1.103, 6.432], [7.672, 10.049, 11.63], [5.046, 8.304, 6.873], [3.22, 8.6, 8.602], [6.77, 4.862, 9.869], [7.549, 6.264, 9.608], [6.85, 6.189, 6.436], [1.743, 8.564, 9.224], [0.929, 5.877, 7.66], [10.278, 2.436, 5.633], [2.554, 0.233, 11.077], [7.044, 1.832, 6.988], [6.846, 2.221, 19.77], [3.01, 4.052, 21.558], [5.435, 2.315, 18.359], [1.762, 7.544, 23.144], [5.865, 5.799, 23.568], [1.89, 7.786, 14.175], [2.731, 11.077, 19.394], [0.615, 5.795, 23.571], [1.762, 4.046, 23.144], [4.097, 2.329, 19.941], [8.26, 4.046, 21.559], [5.952, 5.738, 16.154], [6.851, 9.439, 19.587], [9.673, 9.294, 22.04], [7.012, 4.047, 23.145], [4.148, 9.282, 19.856], [2.886, 4.149, 19.419], [0.617, 9.295, 23.565], [4.424, 9.298, 22.04], [5.539, 11.048, 21.755], [4.178, 5.827, 19.898], [5.499, 5.875, 18.08], [1.276, 10.974, 17.928], [0.617, 2.297, 23.567], [8.259, 7.55, 21.558], [9.423, 2.226, 19.743], [9.413, 7.448, 18.021], [5.34, 9.206, 18.125], [3.058, 5.8, 23.516], [8.002, 7.566, 19.426], [0.288, 7.543, 21.755], [4.162, 7.489, 17.96], [1.616, 5.742, 19.796], [9.405, 9.356, 19.85], [8.036, 11.027, 19.514], [4.381, 4.031, 18.061], [0.29, 4.047, 21.754], [3.008, 11.046, 21.557], [8.067, 10.063, 15.362], [9.674, 5.795, 22.041], [8.254, 8.873, 12.667], [5.133, 9.274, 16.127], [0.259, 9.162, 18.162], [7.825, 6.058, 13.994], [8.309, 2.3, 23.516], [1.76, 11.045, 23.142], [0.232, 5.873, 18.352], [0.198, 9.081, 16.154], [2.617, 10.256, 15.006], [9.674, 2.297, 22.041], [5.866, 2.297, 23.57], [7.01, 7.548, 23.143], [8.137, 4.006, 19.386], [3.059, 9.297, 23.515], [2.81, 7.542, 19.468], [3.058, 2.299, 23.51], [4.238, 11.131, 18.038], [8.306, 5.798, 23.513], [4.424, 5.798, 22.041], [9.412, 5.75, 19.939], [8.309, 9.297, 23.516], [8.258, 11.048, 21.559], [0.134, 2.172, 17.88], [5.538, 4.047, 21.756], [3.009, 7.547, 21.558], [5.867, 9.3, 23.567], [6.957, 5.711, 19.504], [0.286, 11.046, 21.755], [1.248, 5.092, 14.796], [4.426, 2.297, 22.039], [7.012, 11.047, 23.146], [5.538, 7.549, 21.753], [4.879, 1.182, 14.502], [1.429, 7.498, 17.959], [5.038, 8.84, 13.628], [5.73, 3.747, 14.34], [1.185, 9.284, 14.791], [0.804, 2.775, 16.112], [6.888, 3.754, 17.744], [1.673, 9.295, 19.686], [10.287, 6.62, 12.717], [1.639, 2.537, 19.202], [7.569, 4.158, 15.551], [2.642, 3.196, 10.384], [4.278, 2.833, 14.297], [4.337, 10.056, 14.85], [6.659, 7.641, 17.938], [8.624, 6.097, 12.448], [8.023, 0.775, 12.704], [6.791, 11.208, 17.521], [8.86, 10.13, 13.8], [3.469, 10.053, 12.21], [8.498, 2.136, 15.924], [5.57, 6.506, 14.14], [1.288, 6.286, 13.505]]}, "notes_on_the_results": {"known_limit": "Where our DFT code holds a lanthanide's 4f shell in the core, it uses pslibrary's PAW files with an added f projector. That projector was set by agreement with VASP, so a repeat in VASP isn't wholly independent. "}, "run_times": ["melt and quench of 2 cells with the learned potential PET-MAD, 64 runs (167 atoms): 2,065 to 4,726 s each on 4 vCPUs (AMD EPYC, Intel Xeon).", "r²SCAN relaxation in our DFT code, 127 runs (167 atoms): 105 to 1,175 s each on 16 vCPUs (AMD EPYC, Intel Xeon).", "HSE06 single point in our DFT code, 4 runs (167 atoms): 451 to 855 s each on 16 vCPUs (AMD EPYC)."]}